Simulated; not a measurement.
{"film": "amorphous In–Ga oxide (In:Ga = 3:1)", "defect": "one added H", "series": "Added H atoms in amorphous In–Ga oxide (In:Ga = 3:1), from site to site", "method": "Plane-wave PAW DFT in our DFT code, at the one k-point (¼, ¼, ¼) and at the film's own fixed lattice. r²SCAN found the structures, with the middle of a smooth cutoff at 330 eV in the searches and then at 540 eV. HSE06, DD-PBE0 and HISS are single points at those structures, at 510 eV. DD-PBE0 has 1/ε∞ = 0.255 of exact exchange, by the film's calculated ε∞, and HISS is a double range-separated hybrid. An even number of electrons was relaxed without spin, and then tested for a lower magnetic state in r²SCAN, but in the hybrids only at saddles with a narrow gap. \"HSE06, relaxed\" is no single point, but has each structure converged again in HSE06. At each charge DFT relaxed starting structures about the site, and for a full shell that stayed there a learned potential proposed more. The lowest form at the site was taken, which needn't be the lowest in the cell. Where hops were searched, it then settled, step by step, into any lower minimum that it reaches with its electrons kept, either over less than 0.2 eV or, if that minimum is no hop away, by a way no higher than its lowest hop. Values are for the settled form unless they say otherwise. H was searched throughout one sphere, of radius 3.5 Å about an O, so its forms lie at different places. At +1 it's a hydroxyl. At −1 it was searched as H⁻ on metal, and separately as a hydroxyl beside two electrons that metals trap within 4.2 Å of the H, and a level takes the lower of those in each method unless it says otherwise. That second search mostly began by drawing two metals together as the O between them made way. It had no learned potential, hops or settling, so how fast its form arises is unknown, and charge 0 wasn't started from it. A formation energy has the Fermi level at the conduction edge, counts O from ½O₂ and H from ½H₂ at rest, and has Kumagai and Oba's correction for a charge's images. A level (q/q′) is the Fermi level at which those charges tie. Levels are counted from the same method's conduction edge in the perfect cell, with its atoms at rest, so a negative one is in the gap and a positive one in the band. That edge is at Γ, from a 2×2×2 mesh. Electrons that spread over more than a quarter of the atoms are the band's, and give no value. Atoms' shares and charges, lengths and harmonic wavenumbers are r²SCAN's. A free energy adds the ideal gas and three modes for each atom that comes or goes, and no other change in the film's vibrations or edges. To see whether the glass itself had relaxed, each full shell's form was undone, with any missing O put back in the best of up to 25 holes. A form one hop away wasn't, and may include such a gain. It's the end of one of the lowest few hops, and others may end lower. In, Ga and Zn count as bonded to O within 2.65, 2.35 and 2.5 Å, and to H within 2.45, 2.2 and 2.25. A bond to O is broken or made if it passes that by 0.15 Å on both sides. Coordinates are in Å from the O, the vacant site, the H or the middle of two H.", "film's_making": "The film is modelled by 8 cubic, periodic and stoichiometric cells of 180 atoms, with no surface and no hydrogen of their own. A learned potential cooled each from a melt, at 10 K/ps from 1,900 to 700 K, at no pressure. r²SCAN relaxed the cells to zero pressure, though a cube keeps a shear stress of about 1 GPa, and aged them: it put a vacancy (neutral, and +2) or a proton at each O, or a hydride beside each metal atom, relaxed, undid that and relaxed again, and kept any form that was over 0.04 eV lower with no O–O or metal–metal bond. A wider search can still find lower ones. A sputtered or ALD film isn't made so, and its structure may differ.", "known_errors": "At 34 sites r²SCAN's search was repeated with twice the effort and another seed. Of their 60 forms, 49 kept their energy within 0.05 eV. Seven came out lower, by up to 0.4 eV (about 30% of r²SCAN's gap), and four higher, by up to 0.75. Forms in five compositions were relaxed again in cells eight times as large, in r²SCAN at the lower cutoff and with no new search. Some bare vacancies then gave their electrons to the band, and fell by 0.4 to 1.5 eV (30% of r²SCAN's gap or more), so the small cell can hold forms that a film wouldn't. They were all three neutral ones whose filled level lay within 0.3 eV of the conduction edge, three of 13 from there to 0.7, and seven of nine at +1 within 0.6, but none of 13 deeper forms. With electrons kept at the defect, 39 levels moved by 0.05 eV (root mean square; 4% of that gap), and 81 formation energies by 0.06, but 20 others, in which more than five atoms move over 0.5 Å, by 0.18 (15%). At the same structures, 16 r²SCAN levels differed in VASP by 0.04 eV, and 40 formation energies by 0.07 (root mean squares; 3 and 5% of the gap). From each method's conduction edge, 29 levels lay on average 0.57 eV higher in r²SCAN than in the RPA with G₀W₀'s edge, and 0.40 higher in HSE06 (19 and 14% of G₀W₀'s gap). DD-PBE0's and HISS's differed from the RPA's by 2 and 5% of it (root mean squares), though their gaps are 17% wider. Those tests were made before the hydroxyl was searched at −1. With about twice the starts its energy stayed within 0.05 eV at 17 of 24 sites, fell at six, by up to 0.3 eV (about 25% of r²SCAN's gap), and rose at one, by 0.4. A site then also starts from the whole cell's other minima, which lowered about one in eight, by a median of 0.3 eV and up to 1.2. Others may be missed by as much. In cells eight times as large, 20 forms with two electrons trapped beside one H were relaxed again too. Five of the nine whose filled level lay over r²SCAN's conduction edge or within 0.3 eV of it gave them to the band, but none of 11 deeper ones. With their electrons kept, their levels moved by 0.05 eV (root mean square; 3% of r²SCAN's gap). With the hydroxyl, 13 r²SCAN levels differed in VASP by 0.02 eV (2% of the gap), and 11 lay on average 0.57 eV over the RPA's, HSE06's 0.36 over, DD-PBE0's 0.04 under and HISS's 0.06 over (19, 12, 1 and 2% of G₀W₀'s gap). The correction for images puts its whole charge at the H, which by a model of two point charges lowers its level by about 0.02 eV.", "lab_check": "We found no measured thermodynamic level or formation energy of this defect in an amorphous film, so those and their trends with composition are unchecked. r²SCAN and HSE06 make H a shallow donor in crystalline ZnO, In₂O₃ and β-Ga₂O₃, as H or muonium is observed to be, while DD-PBE0 and HISS put its (+1/−1) level 0.3 eV under β-Ga₂O₃'s conduction edge. In dense amorphous InGaZnO₄ each method makes the lowest H⁺ stabler than the lowest H⁻ up to the conduction edge, in all eight cells, and in HSE06 no neutral atom was stable at any of 58 sites, as measured carriers and muons imply. A hydroxyl beside two trapped electrons, which was searched after that check, is stabler than the cell's lowest H⁺ at the edge in one of them in DD-PBE0 and HISS, and in none in r²SCAN or HSE06. With no bar set, H⁻'s filled level there (at the 50 or so sites where it stood out from the valence band) was on average 27% shallower in HSE06 than a measured state that grows with H but may be OH's, and 3 to 6% deeper in HISS and DD-PBE0. Five of hydrogen's harmonic wavenumbers in crystalline ZnO and In₂O₃ were 5.3% from measured ones in r²SCAN (root mean square, with the stretches' anharmonicity taken out), which just misses our bar of 5%. HSE06's gap of amorphous InGaZnO₄ is 21% under measured ones, and DD-PBE0's and HISS's are 8 to 9% over.", "cell": {"atoms": "In54 Ga18 O108", "side_Å": 13.21, "film's_density_g/cm³": 6.51}, "site": "cell 5, site 174, an O that was chosen at random, apart from its cell's others", "cell's_gap_eV": {"r²SCAN": 1.24, "HSE06": 2.21, "DD-PBE0": 2.95, "HISS": 3.14, "HSE06, relaxed": 2.24}, "calculated_static_permittivity_in_the_correction": 15.0, "charges": [{"charge": "+1", "starting_structures": "60, of which 13 went to another place or bonding", "hydrogen_is": "a hydroxyl", "hydrogen": [{"nearest_O_Å": 0.978, "next_O_Å": 2.44, "between_those_O_Å": 2.97, "nearest_O's_metals": "Ga at 1.94 Å (4 O), In at 2.29 Å (5 O), In at 2.35 Å (6 O)", "Bader_charge_e": 0.61}], "from_the_chosen_site_Å": 3.18, "film's_change": {"furthest_move": "O by 0.34 Å"}, "atoms_within_3.5_Å_xyz": "H 0.00 0.00 0.00; O -0.61 -0.60 -0.47; Ga -1.60 -1.61 0.86; O 2.21 0.15 -1.03; In 0.86 -1.14 -2.22; In -1.80 0.79 -1.84; O 0.21 1.55 2.23; O -0.11 0.59 -2.95; O -2.47 -0.26 1.76; O 0.26 2.99 -0.55; O -2.44 1.84 -0.16; O -0.38 -2.77 1.52; In -1.06 3.04 1.10; O 2.05 -2.48 -1.13", "H's_wavenumbers_cm⁻¹": [3571, 980, 753], "formation_energy_eV": {"r²SCAN": -0.7, "HSE06": -0.52, "DD-PBE0": -0.2, "HISS": -0.09, "HSE06, relaxed": -0.49}, "of_which_the_images'_correction_in_r²SCAN_eV": 0.11, "a_lower_form_one_hop_away": {"hop": "the proton moves to another O", "barrier_in_r²SCAN_eV": 0.69, "formation_energy_eV": {"r²SCAN": -1.6, "HSE06": -1.46, "DD-PBE0": -1.14, "HISS": -1.11, "HSE06, relaxed": -1.42}}, "to_add_for_a_free_energy_eV": {"for its H, against 0.05 bar of H₂": {"100 °C": 0.45}}}, {"charge": "0", "searched_without": "any start from the hydroxyl beside trapped electrons, which with one electron may be a form too, and the lowest", "starting_structures": "2, of which 2 gave electrons to the conduction band", "no_form": "r²SCAN found none here, and the hybrids weren't tried."}, {"charge": "−1", "searched_as": "H⁻ on metal", "starting_structures": "45, of which 7 went to another place or bonding and 15 gave electrons to the conduction band", "hydrogen_is": "H on metal", "hydrogen": [{"nearest_O_Å": 2.34, "its_metals": "Ga at 1.60 Å (4 O)", "Bader_charge_e": -0.44}], "from_the_chosen_site_Å": 2.67, "film's_change": {"furthest_move": "Ga by 0.49 Å"}, "atoms_within_3.5_Å_xyz": "H 0.00 0.00 0.00; Ga -0.02 -1.34 0.88; O -0.76 2.15 0.51; O 1.38 -2.14 -0.15; O -1.30 -0.70 2.20; O -1.28 -2.36 -0.31; O 1.41 -0.81 2.33; Ga -2.43 -1.16 -1.09; In -2.20 1.09 1.59; In 2.39 -0.80 -1.67; O -1.71 -0.35 -2.53; O 1.36 0.57 -2.85; Ga 0.62 2.78 1.56; O -3.33 0.14 -0.07; Ga 2.97 -0.02 1.62; O 3.38 0.15 -0.12", "H's_wavenumbers_cm⁻¹": [1779, 799, 592], "highest_filled_Kohn–Sham_level_with_over_8%_on_H,_where_near_or_over_the_valence_edge_eV": {"r²SCAN": -0.64, "HSE06": -1.42, "DD-PBE0": -2.14, "HISS": -2.2, "HSE06, relaxed": -1.65}, "formation_energy_eV": {"r²SCAN": 1.98, "HSE06": 1.84, "DD-PBE0": 1.51, "HISS": 1.41, "HSE06, relaxed": 1.8}, "of_which_the_images'_correction_in_r²SCAN_eV": 0.09, "a_lower_form_one_hop_away": {"hop": "H moves among the metals", "barrier_in_r²SCAN_eV": 0.35, "formation_energy_eV": {"r²SCAN": 1.56, "HSE06": 1.48, "DD-PBE0": 1.15, "HISS": 1.11, "HSE06, relaxed": 1.45}}, "to_add_for_a_free_energy_eV": {"for its H, against 0.05 bar of H₂": {"100 °C": 0.31, "250 °C": 0.43}}}, {"charge": "−1", "searched_as": "a hydroxyl beside two trapped electrons", "starting_structures": "93, of which 72 gave electrons to the conduction band and 7 went to another place or bonding", "hydrogen_is": "a hydroxyl", "hydrogen": [{"nearest_O_Å": 0.987, "next_O_Å": 1.56, "between_those_O_Å": 2.53, "nearest_O's_metals": "Ga at 1.99 Å (6 O), In at 2.13 Å (4 O)", "Bader_charge_e": 0.63}], "trapped_electrons": {"of_the_highest_filled_level": "In with 4 O has 25% (and gains 0.72 e), In with 4 O has 15% (and gains 0.40 e)", "closest_of_those_metals": "In–In at 2.91 Å, against 3.50 in the perfect film"}, "from_the_chosen_site_Å": 3.43, "film's_change": {"furthest_move": "O by 2.83 Å", "move_over_0.5_Å": "1 O and 2 In", "bonds_broken": "4 In–O", "bonds_made": "1 In–O and 1 Ga–O"}, "atoms_within_3.5_Å_xyz": "H 0.00 0.00 0.00; O 0.33 -0.91 -0.18; O -0.58 1.29 0.68; Ga 0.12 -2.40 1.13; Ga 0.80 1.92 1.76; In 2.04 -1.21 -1.41; In -2.08 0.30 1.80; O -1.15 -1.52 2.26; O -1.74 -1.30 -2.36; Ga -2.33 -2.05 -0.83; O -3.18 -0.70 0.15; In -1.81 2.67 -0.54; O 2.06 2.55 0.61; O 1.52 -1.73 2.50; O -0.46 2.61 -2.16; O 1.50 -3.09 0.07; O -1.16 -3.26 -0.14", "H's_wavenumbers_cm⁻¹": [3189, 1151, 867], "trapped_electrons'_Kohn–Sham_level_eV": {"r²SCAN": -0.51, "HSE06": -1.08, "DD-PBE0": -1.78, "HISS": -1.66, "HSE06, relaxed": -1.2}, "formation_energy_eV": {"r²SCAN": 0.85, "HSE06": 0.57, "DD-PBE0": 0.25, "HISS": 0.21, "HSE06, relaxed": 0.53}, "of_which_the_images'_correction_in_r²SCAN_eV": 0.04, "to_add_for_a_free_energy_eV": {"for its H, against 0.05 bar of H₂": {"100 °C": 0.44}}, "relaxed_at_+1,_in_r²SCAN_at_the_lower_cutoff": {"over_the_form_given_at_+1_eV": 1.58, "film's_furthest_atom_from_its_first_place_Å": 2.73}}], "level_(+1/−1)_from_the_conduction_edge_eV": {"r²SCAN": 0.78, "HSE06": 0.54, "DD-PBE0": 0.22, "HISS": 0.15, "HSE06, relaxed": 0.51}, "that_level_with_each_form_at_−1_eV": {"searched as H⁻ on metal": {"r²SCAN": 1.34, "HSE06": 1.18, "DD-PBE0": 0.86, "HISS": 0.75, "HSE06, relaxed": 1.14}, "searched as a hydroxyl beside two trapped electrons": {"r²SCAN": 0.78, "HSE06": 0.54, "DD-PBE0": 0.22, "HISS": 0.15, "HSE06, relaxed": 0.51}}, "that_level_with_the_lower_forms_one_hop_away_eV": {"r²SCAN": 1.23, "HSE06": 1.01, "DD-PBE0": 0.69, "HISS": 0.66, "HSE06, relaxed": 0.97}, "stable_charge_at_the_conduction_edge,_before_any_hop": {"r²SCAN": "+1", "HSE06": "+1", "DD-PBE0": "+1", "HISS": "+1", "HSE06, relaxed": "+1"}, "those_methods_agree_on_it": true, "notes": ["In the second form at −1, the film doesn't go back once the defect is undone, but in r²SCAN stays 2.30 eV over where it began."], "note_on_the_runs": "A run of rough relaxations has up to four, with the time of all and the steps of the longest.", "run_times": ["rough r²SCAN relaxations of a search, in our DFT code, 33 runs (180 to 181 atoms): 66 to 737 s each on 8 vCPUs (AMD EPYC).", "relaxations with a learned potential, and not DFT, 2 runs (181 atoms): 6 s each on one shared H100.", "r²SCAN relaxation and single point, in our DFT code, 4 runs (180 to 181 atoms): 189 to 313 s each on 8 vCPUs (AMD EPYC).", "single points in HSE06, DD-PBE0, HISS, with the search for lower states, in our DFT code, 3 runs (180 to 181 atoms): 38 to 44 s each on one H200.", "HSE06 relaxation and single point, in our DFT code, 3 runs (180 to 181 atoms): 21 to 26 s each on one H200.", "r²SCAN force constants by finite differences, in our DFT code, 3 runs (181 atoms): 188 to 394 s each on 8 vCPUs (AMD EPYC).", "the molecule H₂ in each method, in our DFT code (2 atoms): 44 s on one H200.", "rough r²SCAN relaxations of a search, in our DFT code, 26 runs (180 to 181 atoms): 143 to 2,467 s each on 4 vCPUs (AMD EPYC, Intel Xeon).", "single points in HSE06, DD-PBE0, HISS, with the search for lower states, in our DFT code (181 atoms): 1,421 s on 16 vCPUs (Intel Xeon).", "HSE06 relaxation and single point, in our DFT code (181 atoms): 1,957 s on 16 vCPUs (Intel Xeon).", "r²SCAN relaxation and single point, in our DFT code (180 atoms): 12 s on one H200.", "single points in r²SCAN, HSE06, DD-PBE0, HISS, with the search for lower states, in our DFT code (180 atoms): 145 s on one H200.", "single points in HSE06, with the search for lower states, in our DFT code (180 atoms): 40 s on one H200."]}